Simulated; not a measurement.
{"formula": "YAmO4", "space_group": "R-3m", "property": "band gap", "method": {"name": "HSE06, without phonons or spin–orbit coupling", "program": "our DFT code", "known_error": "We have no test on such magnets, and in our tests on four magnetic dioxides of actinides HSE06 missed the measured gap by 0.3 eV on average."}, "notes": ["The least direct gap is taken within one spin.", "With americium this gap may depend on the code: in our one test, of its diiodide, VASP's was 0.4 eV narrower than our DFT code's.", "HSE06's band edges were sought on its k-mesh, at points where the ground state's bands lie at or near their edges, and where its own levels pointed to a narrower gap. So a place that symmetry doesn't fix is usually taken from those bands, and is only rough.", "HSE06 with spin–orbit coupling isn't set up here for magnets.", "Spin–orbit coupling, which is left out, splits a partly filled f shell, and may change this gap markedly.", "Coordinates of k are in the reciprocal axes of the conventional cell.", "The remaining notes are on the crystal's structure and ground state.", "Nearly all the compounds of Am from which the hull is built are copies of like elements' compounds, so a missing competing phase is likelier than usual.", "A partly filled 5f shell has several states in r²SCAN, and a calculation can end in one that is up to 0.1 eV per atom above the lowest, with another gap and another ranking of the magnetic orders. In our tests against measurement, r²SCAN bound trivalent americium too weakly, by about 0.8 eV for each Am atom, and tetravalent by 0.4. So it can make americium divalent where it really isn't.", "r²SCAN can give a metal moments that are too large, or that the real one lacks, and can choose the wrong order."], "caution": "Some of these results are doubtful; see the notes after them.", "values": {"band_gap_eV": 0.43, "gap_type": "indirect", "valence_top_at": "Γ", "conduction_bottom_at": "near k = (0.29, 0.29, 0)", "least_direct_gap_eV": 1.32, "least_direct_gap_at": "near k = (0.29, 0.29, 0)", "band_gap_with_spin_orbit_eV": null}, "structure": {"cell": {"a": 3.81, "c": 18.098}, "sites": [["Y", "3a", 0, 0, 0], ["Am", "3b", 0, 0, 0.5], ["O", "6c", 0, 0, 0.1315], ["O", "6c", 0, 0, 0.3812]], "relaxed_in": "r²SCAN", "starting_structure": "a guess, made by putting other elements into another crystal's structure, with its cell estimated from like compounds, by learned potentials and a fit to DFT's volumes"}, "ground_state": {"method": "r²SCAN", "program": "our DFT code", "energy_above_hull_meV_per_atom": 0, "band_gap_eV": 0.0, "band_gap_with_spin_orbit_eV": 0.0, "magnetic_order": "ferromagnetic"}, "notes_on_the_results": {"notes": ["Both edges belong to the majority spin.", "HSE06's state is the lower of two that were found with the d or f orbitals filled differently, by 6 meV per atom.", "The remaining notes are on the crystal's structure and ground state.", "The ground state's moments on americium are the spins alone, without the orbital moments that spin–orbit coupling brings. The real moments on americium, and their order, may be quite different, or they may vanish.", "r²SCAN puts the filled 5f levels of americium too high and the empty ones too low, which can close a gap, and then makes its magnetic order unreliable. Such salts are usually insulators, so the real crystal may well have a gap."]}, "run_times": {"this_property": ["Our DFT code, HSE06 single point with band energies, 4 runs (6 atoms, 196 k-points, bands at 8 k-points, spin-polarised): 2.1 to 5.2 min each on 16 vCPUs (Intel Xeon), summing to 12 min.", "Our DFT code, PBEsol+U single point, 3 runs (6 atoms, 32 k-points, spin-polarised): 5 to 6 s each on 4 vCPUs (Intel Xeon), summing to 16 s.", "Our DFT code, PBEsol+U search for the lowest filling of the orbitals (6 atoms, 32 k-points, spin-polarised, light settings): 16 s on 4 vCPUs (Intel Xeon).", "Together these used 3.3 vCPU-hours."]}}